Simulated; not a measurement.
{"formula": "Fe3Al2Si4", "space_group": "Cmcm", "property": "relaxed structure and ground state", "method": {"name": "PBE0", "program": "dft", "in_general": "The crystal is relaxed with density functional theory in a plane-wave PAW code, using PBE0, a hybrid functional with a quarter of exact exchange, with spin. DFT starts from a learned potential's guess (PET-MAD or PET-OMat) where that lies near the starting structure, and from the starting structure too where the guess goes far. A few collinear magnetic orders are tried wherever a moment survives, and the relaxation keeps the starting symmetry unless such an order lowers it. All this is at 0 K, for perfectly ordered crystals, without zero-point energy, spin–orbit coupling, a Hubbard U or long-range dispersion forces. Here r²SCAN relaxes each crystal first and searches its magnetic orders. PBE0 then relaxes it again on a coarser k-mesh, and its energy is corrected to the usual mesh by the change that r²SCAN shows between the two. In HSE06, where we tested it, that leaves an error of about 2 meV per atom in an insulator, and up to 20 in a metal. Where both functionals give a crystal no moments and a gap of over 0.15 eV, and r²SCAN shows that the coarser mesh displaces its structure, that is corrected in the same way.", "caveats": ["In a magnetic alloy or element, PBE0 has several states of the d orbitals, and one of lower symmetry may lie below this one. In our tests in HSE06 one did in four of eight such metals, by 0.04 to 0.21 eV per atom."]}, "notes": ["In a magnetic alloy or element, PBE0 has several states of the d orbitals, and one of lower symmetry may lie below this one. In our tests in HSE06 one did in four of eight such metals, by 0.04 to 0.21 eV per atom.", "PBE0 began from r²SCAN's result, and ran on a coarser k-mesh. Its energy is corrected to the usual mesh by the change that r²SCAN shows between the two, which in a metal leaves it uncertain by 5 to 20 meV per atom."], "structure": {"cell": {"a": 3.596, "b": 12.165, "c": 9.977}, "sites": [["Fe", "4c", 0, 0.1466, 0.25], ["Fe", "8f", 0, 0.3498, 0.1262], ["Al", "8f", 0, 0.4435, 0.6082], ["Si", "4c", 0, 0.7589, 0.25], ["Si", "4c", 0, 0.9528, 0.25], ["Si", "8f", 0, 0.1813, 0.0136]], "relaxed_in": "PBE0", "starting_structure": "a measured one from the Crystallography Open Database", "before_relaxation": {"space_group": "Cmcm", "cell": {"a": 3.669, "b": 12.385, "c": 10.147}, "sites": [["Fe", "4c", 0, 0.1472, 0.25], ["Fe", "8f", 0, 0.351, 0.1254], ["Al", "8f", 0, 0.4425, 0.6086], ["Si", "4c", 0, 0.7604, 0.25], ["Si", "4c", 0, 0.9552, 0.25], ["Si", "8f", 0, 0.1809, 0.015]]}}, "values": {"volume_Å3_per_atom": 12.12, "density_g_per_cm3": 5.08, "formation_energy_eV_per_atom": -0.035, "band_gap_eV": 0.0, "magnetic_order": "ferrimagnetic", "net_spin_moment_μB_per_formula_unit": 0.06, "largest_atomic_spin_moment_μB": 1.09}, "measured": ["Measured at 293 K: a = 3.669 Å, b = 12.385 Å and c = 10.147 Å (Yanson et al., Acta Crystallographica C, 1996; COD 2005762). The relaxed volume is 5.3% smaller. In the measured cell, the relaxed fractional coordinates put every atom within 0.03 Å of its measured place."], "notes_on_the_results": {"notes": ["Relaxed Fe₃Al₂Si₄: space group Cmcm, 18 atoms in the primitive cell, 12.12 Å³ per atom, 5.08 g/cm³", "Neighbours: Fe1 has 5 Si (2 at 2.26, 1 at 2.36 and 2 at 2.40 Å), 4 Al at 2.54 Å and 2 Fe at 2.76 Å. Fe2 has 7 Si at 2.31 to 2.52 Å, 2 Fe at 2.47 and 2.76 Å and 2 Al at 2.52 and 2.60 Å. Al has 4 Fe (1 at 2.52, 2 at 2.54 and 1 at 2.60 Å), 5 Si (2 at 2.53, 2 at 2.61 and 1 at 2.84 Å) and 2 Al at 2.56 and 2.83 Å. Si1 has 6 Fe (2 at 2.26 and 4 at 2.45 Å), 3 Si (1 at 2.36 and 2 at 2.73 Å) and 2 Al at 2.84 Å. Si2 has 5 Fe (1 at 2.36 and 4 at 2.52 Å), 1 Si at 2.36 Å and 4 Al at 2.61 Å. Si3 has 4 Fe (2 at 2.31, 1 at 2.34 and 1 at 2.40 Å), 3 Si (2 at 2.47 and 1 at 2.73 Å) and 2 Al at 2.53 Å.", "Formation energy: −0.035 eV per atom, from ferromagnetic bcc Fe (space group Im-3m), fcc Al (space group Fm-3m) and Si (space group Fd-3m).", "Magnetism: ferrimagnetic, with a net moment of 0.06 μB per formula unit (μ₀M = 0.007 T). Spins are parallel out to 2.47 Å, and opposed in all of the Fe1–Fe2 pairs at 2.76 Å and in none of the Fe1–Fe1 pairs at 3.60 Å. The moments within atomic spheres, whose radii are about 0.4 of each atom's shortest bond and so grow with it, are Fe1 1.09, Fe2 −0.61, Si3 0.04 μB. r²SCAN gives smaller moments or none. These came from a start with parallel high spins in PBE0, which ended 5 meV per atom below its run from r²SCAN's state, before any atom moved. Opposed spins of that size weren't tried, so they may lie lower.", "r²SCAN had relaxed the crystal to 12.18 Å³ per atom.", "Band gap (PBE0): none, so it is a metal."]}, "run_times": {"this_calculation": ["r²SCAN single point, 6 runs (18 atoms): from 6 s (81 k-points) to 25 s (81 k-points, spin-polarised) on 4 vCPUs, summing to 1.7 min.", "r²SCAN single point, 17 runs: from 9 s to 53 s (both of those: 18 atoms, 180 k-points, spin-polarised, light settings) on 16 vCPUs, summing to 5.6 min.", "r²SCAN relaxation, 5 runs (18 atoms, 180 k-points): from 15 s (7 steps) to 54 s (spin-polarised, 8 steps) on 16 vCPUs (AMD EPYC), summing to 2.9 min.", "r²SCAN single point, 3 runs (18 atoms, 144 k-points, spin-polarised, light settings): 34 s to 2.1 min each on 16 vCPUs (AMD EPYC), summing to 4.3 min.", "PBE0 single point, 3 runs (18 atoms, 81 k-points): from 2.4 min to 42 min (spin-polarised) on 16 vCPUs, summing to 52 min.", "PBE0 relaxation, 2 runs (18 atoms, 81 k-points, 5 steps): 13 min and 33 min (spin-polarised) on 16 vCPUs (Intel Xeon).", "Together these used 29 vCPU-hours."]}}